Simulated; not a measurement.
{"formula": "FeGa2Se3S", "space_group": "P1", "property": "refractive index and optical absorption", "method": {"name": "r²SCAN by independent particles, moved to HSE06's gap, without excitons, local fields, phonons or spin–orbit coupling", "program": "dft", "known_error": "We have no test on magnets, and in our tests on 54 other crystals with direct gaps over 1.2 eV, it missed the refractive index measured below the gap by 3% on average."}, "notes": ["HSE06 can open a false gap in a magnetic chalcogenide, pnictide or intermetallic compound of V, Cr, Fe, Co or Ni that is really a metal, or make a real gap far too wide: in one of our tests three times the measured one.", "The onsets share the error of HSE06's gap. In our tests on 44 magnetic insulators of 3d metals, HSE06 missed the measured gap, mostly an edge of absorption, by 0.7 eV on average, and was usually too wide.", "The remaining notes are on the crystal's structure and ground state.", "r²SCAN can choose the wrong magnetic order, or give one to a crystal that really has none."], "caution": "Some of these results are doubtful; see the notes after them.", "structure": {"cell": {"a": 5.538, "b": 5.618, "c": 6.6, "alpha": 64.73, "beta": 65.36, "gamma": 89.3}, "sites": [["Fe", "1a", 0, 0, 0], ["Ga", "1a", 0.2419, 0.757, 0.5115], ["Ga", "1a", 0.4837, 0.5083, 0.0074], ["Se", "1a", 0.0977, 0.1363, 0.2717], ["Se", "1a", 0.6162, 0.61, 0.2717], ["Se", "1a", 0.8612, 0.3838, 0.7437], ["S", "1a", 0.3631, 0.8702, 0.7578]], "relaxed_in": "r²SCAN", "starting_structure": "a calculated one from the Open Quantum Materials Database"}, "values": {"refractive_index_at_long_wavelengths": 2.37, "electronic_permittivity": 5.6, "refractive_index_at_589_nm": 2.48, "refractive_index_at_589_nm_by_polarisation": {"at 53° from b": 2.45, "at 29° from c": 2.49, "at 48° from b": 2.49}, "birefringence_at_long_wavelengths": 0.036, "birefringence_at_589_nm": 0.041, "abbe_number": 14, "onset_of_direct_absorption_at_1_per_μm_eV": 2.81, "onset_above_band_gap_eV": 0.17, "onset_of_direct_absorption_at_10_per_μm_eV": 4.01, "direct_absorption_at_589_nm_per_μm": 0, "efficiency_of_an_ideal_solar_cell_0.5_μm_thick_by_direct_absorption_percent": 5.9}, "ground_state": {"method": "r²SCAN", "program": "dft", "energy_above_hull_meV_per_atom": 20, "magnetic_order": "antiferromagnetic"}, "notes_on_the_results": {"notes": ["Every transition is moved up by 1.97 eV, which makes the least direct gap 2.81 eV, as in HSE06. The band gap in HSE06 is 2.64 eV, and without phonons nothing is absorbed between the two.", "The transition across r²SCAN's least direct gap is weak: its Kane energy 2|p|²/m is 0.01 eV, as a mean over polarisations. No transition at that point up to 3.0 eV higher has a mean Kane energy of 1 eV.", "The polarisations' onsets lie close together: their spread, from where one reaches 1 per μm to where all do, is 0.03 eV.", "Up to 10 eV, the mean ε₂, smoothed by 0.1 eV, has peaks of 0.55 at 3.0 eV and 8.6 at 8.3 eV.", "Sunlight (AM1.5G) offers 4.6 mA/cm² above the band gap of 2.64 eV, of which a film 500 nm thick on a mirror, with no reflection at its front, absorbs 2.7 by direct transitions. With only the radiative loss of a perfect absorber with that gap, a film's efficiency would be 5.9%. That is as uncertain as the absorption near the edge.", "The shift exceeds the gap that it corrects, so the strength of the absorption near the edge is uncertain. Where that absorption is strong, the index is uncertain too, even at long wavelengths. In a magnet one shift for all transitions is crude, and those within an ion's own shell, which colour many such crystals, are missing.", "The remaining notes are on the crystal's structure and ground state.", "Without a U, the gap in r²SCAN of a compound with moments on an open d shell can be several times too narrow."]}, "run_times": {"this_property": ["HSE06 single point with band energies (14 atoms, 24 k-points, bands at 6 k-points, spin-polarised): 77 s on 16 vCPUs (AMD EPYC).", "r²SCAN single point with independent-particle optics (14 atoms, 140 k-points, 70-point k-mesh for the optics, 168 bands, k·p interpolation between the k-points, spin-polarised): 1.8 min on 16 vCPUs (AMD EPYC).", "r²SCAN single point with independent-particle optics (14 atoms, 140 k-points, 1 k-point for the optics, 31 empty bands, spin-polarised): 3.2 min on 16 vCPUs (AMD EPYC).", "Together these used 1.7 vCPU-hours."]}}